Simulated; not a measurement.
{"formula": "ScNbRh6", "space_group": "Fm-3m", "property": "optical response and colour of a metal", "method": {"name": "r²SCAN", "program": "dft", "known_error": "In our tests on 21 metals, its reflectance near 633 nm missed the measured one by 4 percentage points in the median, but by 19 to 28 in copper, TiN and AuAl₂, and in an earlier test by 38 in VN."}, "notes": ["The spectrum is that of independent particles, without local fields or spin–orbit coupling. The free electrons' damping isn't calculated, but taken as 0.1 eV. The transitions between bands are smeared by 0.1 eV, and their lifetimes, which would smooth peaks and dips, are left out.", "A reflectance is a flat surface's at normal incidence, and the colour is that of its mirror reflection in daylight. They and ε are means over polarisations. The film is free-standing and has that mean ε, and the sunlight is AM1.5G. The sphere is far smaller than the wavelength, and a value for a range is a mean over photon energy.", "The lowest plasmon is taken as the first energy at which ε₁ rises through zero with an ε₂ under 2, or under 5 if that zero is sharp. The strongest peak of energy loss can lie far higher. Over 8 eV ε₁ often grazes zero, so the plasmon can be many eV wide, and another zero could have counted. Its energy hasn't been tested against measurement."], "values": {"unscreened_plasma_energy_of_free_electrons_eV": 6.06, "lowest_plasmon_eV": 9.78, "interband_onset_eV": null, "reflectance_percent": {"450 nm": 62, "550 nm": 66, "633 nm": 67, "650 nm": 67}, "permittivity_at_633_nm": {"ε1": -7.7, "ε2": 40}, "interband_ε2": {"0.5 eV": 41, "0.75 eV": 38, "1 eV": 56, "1.25 eV": 44, "1.5 eV": 49, "2 eV": 38, "3 eV": 25, "5 eV": 9.7}, "plasmonic_quality_−ε1/ε2_at_633_nm": 0.19, "colour_CIELAB": {"L*": 85, "a*": 0, "b*": 4, "C*": 4}, "sunlight_absorbed_by_an_opaque_piece_percent": 33, "daylight_through_a_10_nm_film_percent": 12, "absorption_of_a_small_sphere_in_water_um2_per_um3": {"400 to 700 nm": 9.1, "700 to 1350 nm": 3.0}, "mean_interband_ε2_from_800_to_2500_nm": 46}, "structure": {"cell": {"a": 7.756}, "sites": [["Sc", "4a", 0, 0, 0], ["Nb", "4b", 0.5, 0.5, 0.5], ["Rh", "24d", 0, 0.25, 0.25]], "relaxed_in": "r²SCAN", "starting_structure": "a guess, made by putting other elements into another crystal's structure, and relaxing or resizing it with learned potentials"}, "ground_state": {"method": "r²SCAN", "program": "dft", "energy_above_hull_meV_per_atom": 0, "magnetic_order": "none"}, "notes_on_the_results": {"notes": ["The mean ε₁ first rises through zero at 0.82 eV, but with an ε₂ of 52 that is too damped to count as a plasmon. The lowest zero that is sharp, or has little loss, is the plasmon at 9.78 eV.", "Up to 8 eV, the mean ε₂ of the transitions between bands has a local peak of 56 at 1.0 eV. It is already over 1 at 0.3 eV, the lowest energy that is looked at, so no onset is given. A clear window, in which it stays under 1 just above the plasmon, is looked for only where the plasmon lies under 5 eV.", "The absorption of a small sphere of it in water has no strong, clear peak between 0.5 and 5 eV, but rises to 44 μm² per μm³ by 5 eV. The sphere's plasmon needs ε₁ near −3.5 and a small ε₂."]}, "run_times": {"this_property": ["r²SCAN single point with independent-particle optics (8 atoms, 8×8×8 k-mesh, 142 bands, k·p interpolation between the k-points): 64 s on 4 vCPUs (AMD EPYC)."]}}